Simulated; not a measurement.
{"formula": "Cs2CuCdBr5", "space_group": "Cmc2_1", "property": "electric field gradients and quadrupole couplings", "method": {"name": "r²SCAN+rVV10", "program": "dft", "known_error": "In our tests on 74 crystals, 83 quadrupole couplings of various elements lay typically 10% from the measured ones, and within 25% four times in five, though small ones can be far off."}, "notes": ["The gradients are for atoms at rest. Vzz is the tensor's principal value of largest size. A coupling is the size of eQVzz/h, for the isotope's tabulated quadrupole moment Q (Stone, IAEA, INDC(NDS)-0833, 2021). A site's number counts its element's sites in the structure's order.", "The remaining notes are on the crystal's structure and ground state.", "r²SCAN binds monovalent Cu in halides too weakly against divalent Cu and the metal, by 0.3 to 0.5 eV for each Cu atom in our tests against measurement. So it makes the real CuCl, CuBr and CuI unstable, and halides with less Cu too stable.", "r²SCAN+rVV10 puts Cu's and Ag's filled d levels too high, so such a compound's gap is typically 1 to 2 eV too narrow, and can close."], "values": {"sites": {"Cs1": {"Vzz_1e21_V_per_m2": -9.16, "asymmetry": 0.02, "isotope": "133Cs", "quadrupole_coupling_size_MHz": 0.76, "highest_NQR_line_MHz": 0.163}, "Cs2": {"Vzz_1e21_V_per_m2": 3.14, "asymmetry": 0.52, "isotope": "133Cs", "quadrupole_coupling_size_MHz": 0.261, "highest_NQR_line_MHz": 0.054}, "Cu": {"Vzz_1e21_V_per_m2": 3.48, "asymmetry": 0.56, "Vzz_axis": "at 89° to its shortest bond (to Br)", "isotope": "63Cu", "quadrupole_coupling_size_MHz": 18.5, "highest_NQR_line_MHz": 9.72}, "Cd": {"Vzz_1e21_V_per_m2": -6.48, "asymmetry": 0.57}, "Br1": {"Vzz_1e21_V_per_m2": -11.7, "asymmetry": 0.36, "isotope": "79Br", "quadrupole_coupling_size_MHz": 87.6, "highest_NQR_line_MHz": 44.8}, "Br2": {"Vzz_1e21_V_per_m2": -15.0, "asymmetry": 0.74, "isotope": "79Br", "quadrupole_coupling_size_MHz": 112, "highest_NQR_line_MHz": 60.9}, "Br3": {"Vzz_1e21_V_per_m2": 5.21, "asymmetry": 0.19, "isotope": "79Br", "quadrupole_coupling_size_MHz": 38.9, "highest_NQR_line_MHz": 19.5}, "Br4": {"Vzz_1e21_V_per_m2": 20.1, "asymmetry": 0.25, "isotope": "79Br", "quadrupole_coupling_size_MHz": 150, "highest_NQR_line_MHz": 75.8}, "Br5": {"Vzz_1e21_V_per_m2": 17.2, "asymmetry": 0.27, "isotope": "79Br", "quadrupole_coupling_size_MHz": 129, "highest_NQR_line_MHz": 65.0}}}, "structure": {"cell": {"a": 4.275, "b": 20.929, "c": 13.877}, "sites": [["Cs", "4a", 0, 0.1134, 0], ["Cs", "4a", 0, 0.1271, 0.393], ["Cu", "4a", 0, 0.4228, 0.2565], ["Cd", "4a", 0, 0.2131, 0.6786], ["Br", "4a", 0, 0.0811, 0.6646], ["Br", "4a", 0, 0.2823, 0.0462], ["Br", "4a", 0, 0.3047, 0.317], ["Br", "4a", 0, 0.3397, 0.6959], ["Br", "4a", 0, 0.4954, 0.3872]], "relaxed_in": "r²SCAN+rVV10", "starting_structure": "a calculated one from the Alexandria database"}, "ground_state": {"method": "r²SCAN+rVV10", "program": "dft", "energy_above_hull_meV_per_atom": 46, "magnetic_order": "none"}, "notes_on_the_results": {"notes": ["By Löwdin's projections, Cu's d orbitals hold 9.91 electrons, and dxy + dx²−y² − (dxz + dyz)/2 − dz² is 0.00, with z along the axis of Vzz. These counts move charge from anions to cations, so they compare only between sites with like neighbours, and to about 0.03 electron. A positive imbalance makes Vzz more positive, but uneven p orbitals, which aren't counted, often outweigh it."]}, "run_times": {"this_property": ["r²SCAN+rVV10 single point with electric field gradients (18 atoms, 81 k-points): 32 s on 16 vCPUs (Intel Xeon).", "r²SCAN+rVV10 single point (18 atoms, 81 k-points): 40 s on 16 vCPUs (Intel Xeon).", "Together these used 19 vCPU-minutes."]}}